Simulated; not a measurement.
{"formula": "Y2MnO2Se2", "space_group": "P-4m2", "property": "dielectric response", "method": {"name": "r²SCAN finite displacements for the vibrations and the Born charges, by forces and Berry phases, and HSE06 perturbation theory for the electronic permittivity, at 0 K, in its magnetic order", "program": "dft", "known_error": "In our tests of this method on magnetic insulators in which HSE06 gave a value, most of them with a U, the electronic permittivity was typically 5% from the measured one (12 crystals, whose mean errors reached 10%), and the static one typically 7% (15, many measured at room temperature, whose mean errors reached 21%)."}, "notes": ["Perturbation theory here doesn't take r²SCAN with spin, so the electronic permittivity is HSE06's, on the same structure.", "The indices and the reflectance, at normal incidence, hold well below the gap and above the vibrations, and the polarisability is by Clausius and Mossotti's relation. A single permittivity is a mean over directions, and the single index and the reflectance follow from the mean electronic permittivity. The principal indices are listed lowest first, and the birefringence is their spread.", "Tensors have x along a and y in the plane of a and b, and a Born tensor is that of the atom at its site's listed position, with a row for each direction of the field. An element's sites are numbered in the structure's order.", "The listed frequencies are harmonic, at Γ and transverse, with each degenerate set given once. Stability away from Γ wasn't calculated.", "The static permittivity is for a cell that keeps its shape, so it leaves out any part from a piezoelectric strain.", "The remaining notes are on the crystal's structure and ground state.", "r²SCAN can choose the wrong magnetic order, or give one to a crystal that really has none."], "caution": "The crystal's structure or ground state is in some doubt; see the notes after the results.", "structure": {"cell": {"a": 3.857, "c": 8.95}, "sites": [["Y", "2g", 0, 0.5, 0.3753], ["Mn", "1a", 0, 0, 0], ["O", "1c", 0.5, 0.5, 0.5], ["O", "1d", 0, 0, 0.5], ["Se", "2g", 0, 0.5, 0.8184]], "relaxed_in": "r²SCAN", "starting_structure": "a guess, made by putting other elements into another crystal's structure, and relaxing or resizing it with learned potentials"}, "values": {"static_permittivity": 16.8, "electronic_permittivity": 5.56, "ionic_permittivity": 11.2, "refractive_index": 2.36, "principal_refractive_indices": [2.274, 2.398, 2.398], "birefringence": 0.124, "reflectance_below_the_gap": 0.164, "electronic_polarisability_Å3_per_formula_unit": 19.2, "static_permittivity_tensor": [[19.3, 0, 0], [0, 19.3, 0], [0, 0, 11.6]], "electronic_permittivity_tensor": [[5.75, 0, 0], [0, 5.75, 0], [0, 0, 5.17]], "born_charges_e": [{"site": "Y", "mean": 4.2, "tensor": [[4.35, 0, 0], [0, 4.2, 0], [0, 0, 4.05]]}, {"site": "Mn", "mean": 1.73, "tensor": [[1.79, 0, 0], [0, 1.79, 0], [0, 0, 1.62]]}, {"site": "O1", "mean": -2.91, "tensor": [[-2.87, 0, 0], [0, -2.87, 0], [0, 0, -2.98]]}, {"site": "O2", "mean": -2.89, "tensor": [[-2.86, 0, 0], [0, -2.86, 0], [0, 0, -2.96]]}, {"site": "Se", "mean": -2.17, "tensor": [[-1.56, 0, 0], [0, -3.05, 0], [0, 0, -1.89]]}], "infrared_active_frequencies_cm-1": [60, 87, 125, 160, 194, 233, 363, 381, 504, 537], "permittivity_that_each_adds": [4.22, 1.27, 1.01, 0.0, 1.27, 0.54, 0.0, 2.3, 0.6, 0.0], "other_optical_frequencies_cm-1": [163, 253], "highest_polar_longitudinal_frequency_cm-1": 592}, "ground_state": {"method": "r²SCAN", "program": "dft", "energy_above_hull_meV_per_atom": 17, "magnetic_order": "antiferromagnetic"}, "notes_on_the_results": {"notes": ["Of the 11.2 that the ions add to the mean permittivity, 4.22 comes from the vibration at 60 cm⁻¹ (kinetic energy 37% Y, 32% Se and 26% Mn), 2.30 from that at 381 cm⁻¹ (87% O and 13% Y) and 1.27 from that at 87 cm⁻¹ (86% Se). The polar vibrations' mean frequency, weighted by what each adds and taken over inverse squares, is 87 cm⁻¹.", "The lowest optical vibration's kinetic energy is 37% Y, 32% Se and 26% Mn, and the highest one's 99% O.", "For comparison, the crystal was relaxed again and calculated wholly in PBEsol, with a U of 3.9 eV on Mn. Its volume there is 1.1% smaller. Its gap on the k-mesh is then 2.25 eV. That gives a mean electronic permittivity of 6.37 and a static one of 16.9, with the lowest vibration at 60 cm⁻¹. That relaxation, and any run in PBEsol with phonons or Berry phases, count in this record's times, but not in its values.", "The remaining notes are on the crystal's structure and ground state.", "Learned potentials relaxed some other structures of this formula and put them higher, and DFT didn't calculate them, so one may still be lower.", "Without a U, the gap in r²SCAN of a compound with moments on an open d shell can be several times too narrow."]}, "run_times": {"this_property": ["r²SCAN finite-difference Γ-point phonons with their ground state (14 atoms, 75 k-points, spin-polarised): 5.9 min on 16 vCPUs (Intel Xeon).", "r²SCAN single point with Berry-phase polarisation, 13 runs (14 atoms, 6×6×6 k-mesh, spin-polarised): 20 to 93 s each on 16 vCPUs (Intel Xeon), summing to 10 min.", "HSE06 single point (14 atoms, 25 k-points, spin-polarised): 20 s on 16 vCPUs (AMD EPYC).", "HSE06 DFPT permittivity and Born charges with their ground state (14 atoms, 25 k-points, further k-points of its own for the field's response, spin-polarised): 9.0 min on 32 vCPUs (Intel Xeon).", "PBEsol+U single point, 2 runs (14 atoms, spin-polarised): 21 s (36 k-points) and 34 s (147 k-points) on 4 vCPUs (Intel Xeon).", "PBEsol+U relaxation (14 atoms, 36 k-points, spin-polarised, 6 steps): 37 s on 4 vCPUs (Intel Xeon).", "PBEsol+U single point with band energies (14 atoms, 147 k-points, bands at 50 k-points, spin-polarised): 26 s on 16 vCPUs (Intel Xeon).", "PBEsol+U single point with band energies (14 atoms, 147 k-points, bands at 16 k-points, spin-polarised): 37 s on 4 vCPUs (Intel Xeon).", "PBEsol+U DFPT Γ-point phonons, permittivity and Born charges with their ground state (14 atoms, 75 k-points, further k-points of its own for the field's response, spin-polarised): 2.3 min on 16 vCPUs (Intel Xeon).", "Together these used 10 vCPU-hours."]}}